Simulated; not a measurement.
{"formula": "PbAl2(SeO3)4", "space_group": "P1", "property": "refractive index and optical absorption", "method": {"name": "r²SCAN with spin–orbit coupling, by independent particles, with the shift that would give HSE06's gap without the coupling, and without excitons, local fields or phonons", "program": "dft", "known_error": "In our tests it missed 15 measured gaps of compounds of Tl, Pb or Bi by 0.4 eV on average, mostly too low, and eight refractive indices were 4% too high."}, "notes": ["Each transition is smeared by 0.1 eV, which limits how well an onset is placed.", "Local fields, which are strong in a molecule or a molecular ion, would lower the index most along its bonds, and can halve the birefringence.", "The remaining notes are on the crystal's structure and ground state.", "The gap in r²SCAN is typically 20 to 30% too narrow, by our tests.", "With spin–orbit coupling a gap in r²SCAN is usually too narrow, so it needn't be nearer the real one than the gap without."], "values": {"refractive_index_at_long_wavelengths": 1.92, "electronic_permittivity": 3.68, "refractive_index_at_589_nm": 1.96, "refractive_index_at_589_nm_by_polarisation": {"at 21° from b": 1.88, "at 34° from c": 1.98, "at 31° from a": 2.01}, "birefringence_at_long_wavelengths": 0.117, "birefringence_at_589_nm": 0.126, "abbe_number": 33, "onset_of_direct_absorption_at_1_per_μm_eV": 4.91, "onset_above_band_gap_eV": 0.05, "onset_of_direct_absorption_at_10_per_μm_eV": 5.09, "direct_absorption_at_589_nm_per_μm": 0, "efficiency_of_an_ideal_solar_cell_0.5_μm_thick_by_direct_absorption_percent": 0.0}, "structure": {"cell": {"a": 5.118, "b": 6.633, "c": 7.56, "alpha": 93.7, "beta": 91.05, "gamma": 94.69}, "sites": [["Pb", "1a", -0.0053, -0.0006, 0.0008], ["Al", "1a", 0.0765, 0.9873, 0.4883], ["Al", "1a", 0.5768, 0.4879, 0.9863], ["Se", "1a", 0.0647, 0.4347, 0.7331], ["Se", "1a", 0.0938, 0.5408, 0.2418], ["Se", "1a", 0.56, 0.7785, 0.6519], ["Se", "1a", 0.5838, 0.1944, 0.3239], ["O", "1a", 0.0666, 0.7081, 0.4154], ["O", "1a", 0.0871, 0.2677, 0.5576], ["O", "1a", 0.2518, 0.343, 0.8977], ["O", "1a", 0.2877, 0.0595, 0.2912], ["O", "1a", 0.3663, 0.9707, 0.6401], ["O", "1a", 0.4072, 0.6001, 0.1827], ["O", "1a", 0.524, 0.7317, 0.871], ["O", "1a", 0.6435, 0.2468, 0.1074], ["O", "1a", 0.7555, 0.3666, 0.798], ["O", "1a", 0.7861, 0.0041, 0.33], ["O", "1a", 0.8593, 0.9142, 0.6775], ["O", "1a", 0.9074, 0.6347, 0.0761]], "relaxed_in": "r²SCAN", "starting_structure": "a guess, made by putting other elements into another crystal's structure, and relaxing or resizing it with learned potentials"}, "ground_state": {"method": "r²SCAN", "program": "dft", "energy_above_hull_meV_per_atom": 0, "magnetic_order": "none"}, "notes_on_the_results": {"notes": ["Every transition is moved up by 0.95 eV, which without the coupling would make the least direct gap 5.34 eV, as in HSE06. The coupling narrows r²SCAN's least direct gap by 0.44 eV, to 3.96 eV, which the shift makes 4.91 eV. It narrows r²SCAN's band gap by 0.41 eV, and the same change turns the 5.26 eV in HSE06 into 4.86 eV.", "The polarisations' onsets lie close together: their spread, from where one reaches 1 per μm to where all do, is 0.07 eV.", "Up to 12 eV, the mean ε₂, smoothed by 0.1 eV, has a peak of 4.3 at 8.3 eV.", "Without the coupling, by the same functional and shift, absorption would reach 1 per μm at 5.34 eV, which is 0.08 eV above its band gap of 5.26 eV; the spread between polarisations would be 0.16 eV; the index at 589 nm would be 1.94; the Abbe number would be 35.6; a film's efficiency would be 0.0%."]}, "run_times": {"this_property": ["r²SCAN single point (19 atoms, 40 k-points): 33 s on 4 vCPUs (Intel Xeon).", "HSE06 single point with band energies (19 atoms, 24 k-points, bands at 8 k-points): 46 s on 16 vCPUs (Intel Xeon).", "r²SCAN+SOC single point with band energies (19 atoms, 40 k-points, with a search for the band edges over many further k-points): 54 s on 16 vCPUs (Intel Xeon).", "r²SCAN+SOC single point with independent-particle optics (19 atoms, 80 k-points, 640-point k-mesh for the optics, 268 bands): 21 min on 16 vCPUs (Intel Xeon).", "r²SCAN single point with independent-particle optics, 2 runs (19 atoms, 134 bands): 68 s (72 k-points, 36-point k-mesh for the optics, k·p interpolation between the k-points) and 71 s (80 k-points, 640-point k-mesh for the optics) on 16 vCPUs.", "Together these used 6.8 vCPU-hours."]}}